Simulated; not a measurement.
{"formula": "ZnBeTe2", "space_group": "Pmc2_1", "property": "spontaneous polarisation and its reversal", "method": {"name": "r²SCAN+rVV10, by the Berry phase along a path from a relaxed non-polar structure, at 0 K", "program": "The DFT code, with our own scripts for that structure, the path, the branch and the barrier", "known_error": "In our tests on 22 ferroelectric phases, the polarisation at 0 K was typically 28% from the one measured at finite temperature and usually too high, by half or more in all five with barriers under 5 meV per atom. At worst it was 6.6 times the measured one in SrBi₂Ta₂O₉ and 3.5 times in Sn₂P₂S₆, or 1.9 and 2.3 times other published values, which we took up only after seeing those misses. No measurement tests the barrier or the field."}, "notes": ["The polarisation is the change from the reference, a non-polar structure halfway to the reversed crystal, on the one branch that the Berry phase follows over 7 points of a path from there to the crystal, which are interpolated and not relaxed. It is the charge that this route carries, and one that moves other atoms, or turns whole molecules, can give another size or the opposite sign.", "The reference was relaxed with its symmetry held, and is given with its own axes, origin and order of sites.", "The shifts of the crystal's sites run from the reference to the crystal, and are measured from the mean of the Te atoms.", "The reference is the top of the path. Another route could be easier.", "The ideal field comes from the path's steepest slope of the energy against the polarisation, with the whole crystal turning over at once. Real crystals switch at far lower fields, by moving the walls between domains, if they don't break down first.", "The search went on to far references, which take a large shear, or a shift of over 1.2 Å for some atom or 0.56 Å as a root mean square.", "Of four far references that were found, DFT was given only the one that a learned potential, PET-OMat, chose after relaxing each itself. No value here is the potential's.", "References were sought only in the crystal's primitive cell. An antipolar order that needs a larger cell wasn't tried, and could lie far lower, even below the crystal.", "The values leave out spin–orbit coupling.", "The remaining notes are on the crystal's structure and ground state.", "The gap in r²SCAN+rVV10 is typically 20 to 30% too narrow, by our tests.", "With spin–orbit coupling a gap in r²SCAN+rVV10 is usually too narrow, so it needn't be nearer the real one than the gap without."], "values": {"spontaneous_polarisation_μC_per_cm2": 54.9, "switching_barrier_upper_bound_meV_per_atom": 251, "polar_well_depth_upper_bound_meV_per_atom": 251, "ideal_switching_field_upper_bound_MV_per_cm": 40.9, "its_components_along_the_axes_μC_per_cm2": {"c": 54.9}, "quanta_between_branches_μC_per_cm2": {"c": 54.3}, "shifts_along_the_polarisation_Å": {"Zn": 0.88, "Be": 0.85, "Te1": 0.1, "Te2": -0.1}, "reference_band_gap_eV": 1.6, "reference_energy_above_the_crystal_meV_per_atom": 251, "reference_structure": {"space_group": "Pmma", "cell": {"a": 7.271, "b": 4.219, "c": 7.332}, "sites": [["Zn", "2e", 0.25, 0, 0.1628], ["Be", "2f", 0.25, 0.5, 0.6663], ["Te", "2e", 0.25, 0, 0.8169], ["Te", "2f", 0.25, 0.5, 0.3483]]}}, "structure": {"cell": {"a": 4.118, "b": 7.172, "c": 6.815}, "sites": [["Zn", "2a", 0, 0.1702, 0], ["Be", "2b", 0.5, 0.3381, 0.4963], ["Te", "2a", 0, 0.1796, 0.385], ["Te", "2b", 0.5, 0.3486, 0.8568]], "relaxed_in": "r²SCAN+rVV10", "starting_structure": "a calculated one from the Alexandria database"}, "ground_state": {"method": "r²SCAN+rVV10", "program": "dft", "energy_above_hull_meV_per_atom": 18, "magnetic_order": "none"}, "notes_on_the_results": {"notes": ["The path has a gap at every point that was calculated.", "A far one, in space group P2_1/c, lies 425 meV per atom above the crystal. It gives no polarisation, since it has no gap, or one under 0.15 eV, in r²SCAN+rVV10 (whose gaps are usually too narrow)."]}, "run_times": {"this_property": ["r²SCAN+rVV10 relaxation, 3 runs (8 atoms): from 26 s (48 k-points, 5 steps) to 85 s (54 k-points, 17 steps) on 4 vCPUs (Intel Xeon), summing to 2.4 min.", "r²SCAN+rVV10 relaxation, 2 runs (8 atoms): 21 s (168 k-points, 5 steps) and 34 s (108 k-points, 9 steps) on 16 vCPUs (Intel Xeon).", "r²SCAN+rVV10 single point with band energies, 4 runs (8 atoms): from 14 s (48 k-points, bands at 26 k-points) to 28 s (48 k-points, bands at 70 k-points) on 4 vCPUs (Intel Xeon), summing to 81 s.", "r²SCAN+rVV10 single point with band energies, 3 runs (8 atoms, 144 k-points): from 9 s (bands at 239 k-points) to 36 s (bands at 1,274 k-points) on 16 vCPUs (Intel Xeon), summing to 56 s.", "r²SCAN+rVV10 single point with Berry-phase polarisation, 7 runs (8 atoms, 200 k-points): 20 to 31 s each on 4 vCPUs (Intel Xeon), summing to 3.1 min.", "The learned potential PET-OMat, screening of polarisation-switching paths (8 atoms, 4 paths): 15 s on 4 vCPUs (AMD EPYC).", "r²SCAN+rVV10 single point (8 atoms, 240 k-points): 30 s on 4 vCPUs (Intel Xeon).", "Together these used 60 vCPU-minutes."]}}